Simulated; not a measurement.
{"formula": "TiOCl", "space_group": "Pmmn", "property": "the elastic constants, and the bulk, shear and Young's moduli", "method": {"name": "small strains, starting from the crystal as relaxed in r²SCAN+U+rVV10 (U = 1.4 eV on Ti)", "program": "our DFT code", "run_in": "r²SCAN+U+rVV10", "as_run": ["Our DFT code strained the relaxed crystal, in r²SCAN+U+rVV10."], "by_quantity": ["bulk modulus: r²SCAN+U+rVV10, Hill's mean"], "in_general": "The cell is strained slightly along each independent direction, its atoms are relaxed, and the elastic constants are read from the stresses, in the ground state's own method and magnetic order. The moduli are Hill's means for a dense polycrystal at 0 K. They say how a perfect crystal gives at first, and nothing of when it yields or breaks. Our DFT code, VASP or ABINIT gives the forces and stresses, and our own scripts fit the constants to them. Outside our DFT code they also relax the atoms, and they correct VASP's stress for its cutoff."}, "caution": "Some of these results are doubtful; see the notes after them.", "values": {"bulk_modulus_in_GPa": 43, "shear_modulus_in_GPa": 28, "Young's_modulus_in_GPa": 70}, "structure": {"origin_choice": 2, "cell": {"a": 3.414, "b": 3.774, "c": 7.973}, "sites": [["Ti", "2a", 0.25, 0.25, 0.1204], ["O", "2b", 0.25, 0.75, 0.0549], ["Cl", "2b", 0.25, 0.75, 0.6654]], "relaxed_in": "r²SCAN+U+rVV10 (U = 1.4 eV on Ti)", "starting_structure": "a measured one from the Crystallography Open Database"}, "notes_on_the_results": {"notes": ["Our DFT code strained the relaxed crystal, in r²SCAN+U+rVV10.", "Elastic constants in GPa (atoms relaxed under strains of about 1%, x along a and y in the plane of a and b, averaged over magnetic domains): C₁₁ = 106, C₁₂ = 34.9, C₁₃ = 18.7, C₂₂ = 220, C₂₃ = 16.3, C₃₃ = 32.2, C₄₄ = 12.6, C₅₅ = 17.1, C₆₆ = 52.0.", "A polycrystal, by Hill's mean: bulk modulus 42.5 GPa, shear modulus 28.3 GPa, Young's modulus 69.6 GPa, Poisson's ratio 0.23. The crystal is so anisotropic that the mean is only a rough guide, since Reuss's and Voigt's bounds put the bulk modulus between 29.7 and 55.3 GPa and the shear modulus between 21.1 and 35.5 GPa."]}, "run_times": {"this_calculation": ["Our DFT code, r²SCAN+U+rVV10 relaxation in a fixed cell for the elastic constants, 9 runs (12 atoms, 96 k-points, spin-polarised): from 14 s (1 step) to 62 s (4 steps) on 16 vCPUs (AMD EPYC), summing to 5.3 min."]}}